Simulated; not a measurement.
{"formula": "C20H14Co", "space_group": "P-1", "property": "Bader charges", "method": {"name": "r²SCAN+rVV10, with Bader's analysis of the density", "program": "our DFT code", "known_error": "In our tests on over 100 crystals, our DFT code's and VASP's mean charges of an element differed by 0.01 e in the median, and by about 0.3 e at most, in perchlorates, where our DFT code's match a calculation with all the electrons."}, "notes": ["Sites are numbered by element in the order of the structure's list, and are given only where an element's atoms differ by 0.05 e or more.", "A Bader charge is not an oxidation state: in a salt it's usually smaller, and in an alloy it also counts how the atoms share the space.", "Our own script averages the atoms' charges, and gives any maximum of the density on a bond between two like atoms of a non-metal or metalloid to those atoms.", "The remaining notes are on the crystal's structure and ground state.", "Without a U, the gap in r²SCAN+rVV10 of a compound with moments on an open d shell can be several times too narrow.", "r²SCAN+rVV10 can choose the wrong magnetic order, or give one to a crystal that really has none."], "values": {"mean_charges_e": {"Co": 0.77, "C": -0.09, "H": 0.07}, "charges_of_unlike_sites_e": {"C1": -0.02, "C2": -0.02, "C3": -0.05, "C4": -0.16, "C5": -0.13, "C6": -0.01, "C7": -0.13, "C8": -0.15, "C9": -0.01, "C10": -0.12, "C11": -0.13, "C12": -0.13, "C13": -0.05, "C14": -0.04, "C15": -0.04, "C16": -0.16, "C17": -0.11, "C18": -0.15, "C19": -0.04, "C20": -0.04}, "mean_basin_volumes_Å3": {"Co": 10.9, "C": 10.8, "H": 6.6}}, "structure": {"cell": {"a": 7.649, "b": 9.5, "c": 9.763, "alpha": 74.69, "beta": 74.93, "gamma": 71.76}, "sites": [["Co", "2i", 0.0611, 0.3149, 0.2461], ["C", "2i", 0.0259, 0.7819, 0.3809], ["C", "2i", 0.062, 0.8157, 0.2249], ["C", "2i", 0.0888, 0.1239, 0.85], ["C", "2i", 0.1412, 0.4958, 0.8299], ["C", "2i", 0.1492, 0.5065, 0.6818], ["C", "2i", 0.1663, 0.1808, 0.5453], ["C", "2i", 0.1732, 0.654, 0.6071], ["C", "2i", 0.1775, 0.6301, 0.8465], ["C", "2i", 0.1848, 0.7112, 0.4499], ["C", "2i", 0.2058, 0.7242, 0.7091], ["C", "2i", 0.2288, 0.2057, 0.3864], ["C", "2i", 0.2423, 0.1047, 0.2939], ["C", "2i", 0.2484, 0.7876, 0.1456], ["C", "2i", 0.2705, 0.0921, 0.7763], ["C", "2i", 0.3078, 0.1195, 0.6246], ["C", "2i", 0.3053, 0.1736, 0.1503], ["C", "2i", 0.3065, 0.3275, 0.2988], ["C", "2i", 0.3418, 0.3129, 0.1534], ["C", "2i", 0.364, 0.6859, 0.3669], ["C", "2i", 0.3971, 0.7252, 0.2153], ["H", "2i", 0.0568, 0.1048, 0.9674], ["H", "2i", 0.1155, 0.4027, 0.9168], ["H", "2i", 0.1248, 0.4262, 0.6334], ["H", "2i", 0.1827, 0.6524, 0.948], ["H", "2i", 0.1991, 0.0009, 0.3293], ["H", "2i", 0.2306, 0.8349, 0.685], ["H", "2i", 0.2712, 0.8174, 0.0282], ["H", "2i", 0.3238, 0.1296, 0.0546], ["H", "2i", 0.3165, 0.4213, 0.3366], ["H", "2i", 0.3871, 0.045, 0.8328], ["H", "2i", 0.3911, 0.3915, 0.0601], ["H", "2i", 0.4523, 0.0939, 0.5671], ["H", "2i", 0.4825, 0.6325, 0.421], ["H", "2i", 0.4597, 0.2967, 0.8443]], "relaxed_in": "r²SCAN+rVV10", "starting_structure": "a measured one from the Crystallography Open Database"}, "ground_state": {"method": "r²SCAN+rVV10", "program": "our DFT code", "energy_above_hull_meV_per_atom": 202, "magnetic_order": "antiferromagnetic"}, "run_times": {"this_property": ["Our DFT code, r²SCAN+rVV10 single point with Bader charges (140 atoms, 40 k-points, spin-polarised): 11 min on 16 vCPUs (Intel Xeon)."]}}